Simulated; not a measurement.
{"formula": "PuBrF6", "space_group": "C2/m", "property": "relaxed structure and formation energy", "method": {"name": "r²SCAN+rVV10", "program": "dft", "known_error": "On compounds of Pa to Cm in our tests, with or without rVV10, it missed over 50 measured formation enthalpies by 0.07 to 0.08 eV per atom and 147 volumes by 2.2% on average."}, "notes": ["A learned potential took the relaxation's first steps, and DFT finished it. No distortion of lower symmetry was looked for, except any that an order of spins or orbitals brings, so the crystal may be unstable against one.", "The values with spin–orbit coupling rest on a further run, with no atom moved and the spins started along c. All the others leave it out. With Pa to Cm we haven't tested the coupling's effect on the formation energy against measurement, and it can differ much between functionals and between programs.", "The hull is built from a list of measured and predicted phases of these elements, in the same method. Most of those were relaxed by a learned potential and then loosely by DFT, which in a few left the potential's cell as it was.", "In our tests the cohesive energies of Th to Cm missed by up to 1 eV per atom.", "The density takes Pu's mass number as 244.", "A label such as F1 counts that element's sites, in the structure's order.", "The formation energy is relative to distorted δ-Pu (not its usual form, antiferromagnetic in r²SCAN+rVV10, unlike the real metal), solid Br₂ and F₂ molecules.", "Our list of phases has no other structure of this formula, so none was compared.", "A partly filled 5f shell has several states in r²SCAN, and a calculation can end in one that is up to 0.1 eV per atom above the lowest, with another gap and another ranking of the magnetic orders.", "The moments on plutonium are the spins alone, without the orbital moment, which opposes the spin and is usually as large or larger. The real moments on plutonium, and their order, may be quite different, or they may vanish.", "Plutonium has no stable isotope, so this crystal is radioactive.", "Its gap is called direct or indirect in the zone of the magnetic cell, which is twice as large as the crystal's primitive cell and folds its bands. r²SCAN puts the filled 5f levels of plutonium too high and the empty ones too low, so the real gap may be much wider than r²SCAN's, as it was by 1.5 to 2 eV in our tests of three dioxides.", "r²SCAN+rVV10 can choose the wrong magnetic order, or give one to a crystal that really has none."], "values": {"formation_energy_eV_per_atom": -2.629, "energy_above_hull_meV_per_atom": 133, "cohesive_energy_eV_per_atom": 3.94, "band_gap_eV": 0.83, "gap_is_direct": false, "least_direct_gap_eV": 0.86, "density_g_per_cm3": 5.28, "volume_Å3_per_atom": 17.22, "magnetic_order": "antiferromagnetic", "kind_of_order_is_decided_in_this_method": true, "net_moment_μB_per_formula_unit": 0.0, "formation_energy_with_spin_orbit_eV_per_atom": -2.676, "band_gap_with_spin_orbit_eV": 0.86, "dimensions_of_bonding": 1, "is_polar": false, "nearest_neighbours_Å": {"Br–F": 1.99, "Pu–F": 2.0}, "neighbours": {"Pu": "6 F (4 at 2.00 and 2 at 2.23 Å) [PuF₆ octahedron, uneven bonds]", "Br": "2 F at 1.99 Å (180° apart)", "F1": "1 Br at 1.99 Å and 1 Pu at 2.23 Å", "F2": "1 Pu at 2.00 Å"}, "lowest_mixture_of_other_formulas": [{"formula": "PuF4", "space_group": "C2/c", "share_of_atoms": 0.625, "formation_energy_eV_per_atom": -3.907, "structure_is_from": "the Materials Project"}, {"formula": "BrF3", "space_group": "Cmc2_1", "share_of_atoms": 0.333, "formation_energy_eV_per_atom": -0.96, "structure_is_from": "the Materials Project"}, {"formula": "Br2", "share_of_atoms": 0.042}], "energy_above_that_mixture_meV_per_atom": 133}, "structure": {"cell": {"a": 5.138, "b": 8.434, "c": 6.473, "beta": 100.85}, "sites": [["Pu", "2a", 0, 0, 0], ["Br", "2d", 0, 0.5, 0.5], ["F", "4i", 0.4119, 0, 0.1866], ["F", "8j", 0.1005, 0.1673, 0.8099]], "relaxed_in": "r²SCAN+rVV10", "before_relaxation": {"source": "a calculated one from the Alexandria database", "space_group": "C2/m", "cell": {"a": 5.902, "b": 9.074, "c": 6.412, "beta": 101.73}, "sites": [["Pu", "2a", 0, 0, 0], ["Br", "2d", 0, 0.5, 0.5], ["F", "4i", 0.3679, 0, 0.1858], ["F", "8j", 0.0852, 0.1566, 0.8072]]}}, "notes_on_the_results": {"notes": ["The strongest bonds, judged by their lengths, form chains, and the shortest contact between those is F–F at 2.73 Å."]}, "run_times": {"relaxation_and_ground_state": ["The learned potential PET-OMat, first guess at the structure, which DFT may not use (8 atoms): 7 s on 4 vCPUs (AMD EPYC).", "r²SCAN+rVV10 single point, 10 runs (8 atoms): from 16 s (100 k-points, light settings) to 3.4 min (63 k-points, spin-polarised) on 4 vCPUs (Intel Xeon), summing to 8.6 min.", "r²SCAN+rVV10 single point, 26 runs (spin-polarised): from 9 s (16 atoms, 45 k-points, light settings) to 2.8 min (16 atoms, 72 k-points, light settings) on 16 vCPUs (Intel Xeon), summing to 21 min.", "r²SCAN+rVV10 relaxation, 5 runs (spin-polarised): from 44 s (8 atoms, 144 k-points, 2 steps) to 5.0 min (16 atoms, 72 k-points, 10 steps) on 16 vCPUs (Intel Xeon), summing to 13 min.", "r²SCAN+rVV10 single point with band energies, 3 runs (16 atoms, spin-polarised): from 3.1 min (48 k-points, bands at 14 k-points) to 7.3 min (160 k-points, bands at 47 k-points) on 16 vCPUs (Intel Xeon), summing to 18 min.", "r²SCAN+rVV10+SOC single point with band energies (16 atoms, 48 k-points, bands at 14 k-points): 9.6 min on 16 vCPUs (Intel Xeon).", "Together these used 17 vCPU-hours."]}}